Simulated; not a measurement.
{"formula": "Zr2AgGe2", "space_group": "P4/mbm", "property": "electric field gradients and quadrupole couplings", "method": {"name": "r²SCAN", "program": "dft", "known_error": "In our tests on 74 crystals, 83 quadrupole couplings of various elements lay typically 10% from the measured ones, and within 25% four times in five, though small ones can be far off."}, "notes": ["The gradients are for atoms at rest. Vzz is the tensor's principal value of largest size. A coupling is the size of eQVzz/h, for the isotope's tabulated quadrupole moment Q (Stone, IAEA, INDC(NDS)-0833, 2021)."], "caution": "Some of these results are doubtful; see the notes after them.", "values": {"sites": {"Zr": {"Vzz_1e21_V_per_m2": 3.4, "asymmetry": 0.52, "isotope": "91Zr", "quadrupole_coupling_size_MHz": 14.5, "highest_NQR_line_MHz": 4.15}, "Ag": {"Vzz_1e21_V_per_m2": -2.79, "asymmetry": 0.0}, "Ge": {"Vzz_1e21_V_per_m2": -9.88, "asymmetry": 0.42, "Vzz_axis": "along c", "isotope": "73Ge", "quadrupole_coupling_size_MHz": 46.8, "highest_NQR_line_MHz": 7.7}}}, "structure": {"cell": {"a": 6.903, "c": 3.894}, "sites": [["Zr", "4g", 0.178, 0.678, 0], ["Ag", "2b", 0, 0, 0.5], ["Ge", "4h", 0.3736, 0.8736, 0.5]], "relaxed_in": "r²SCAN", "starting_structure": "a calculated one from the Alexandria database"}, "ground_state": {"method": "r²SCAN", "program": "dft", "energy_above_hull_meV_per_atom": 112, "magnetic_order": "none"}, "notes_on_the_results": {"notes": ["By Löwdin's projections, Ge's p orbital along the axis of Vzz holds 1.16 electrons, and the two across it 1.01 each on average. These counts move charge from anions to cations, so they compare only between sites with like neighbours, and to about 0.03 electron. In our tests an imbalance of under 0.2 electron followed the gradient poorly.", "At Zr and Ag, a coarser mesh of k-points may change the gradient by up to a quarter, or by 0.04 × 10²¹ V/m² where it is small."]}, "run_times": {"this_property": ["r²SCAN single point with electric field gradients (10 atoms, 2,106 k-points): 19 s on 16 vCPUs (Intel Xeon).", "r²SCAN single point with electric field gradients (10 atoms, 980 k-points): 44 s on 4 vCPUs (Intel Xeon).", "r²SCAN single point (10 atoms, 450 k-points): 36 s on 4 vCPUs (Intel Xeon).", "Together these used 10 vCPU-minutes."]}}